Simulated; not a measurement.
{"material": "amorphous SiO₂/largely crystalline HfO₂ with an oxide layer of 75% Nb and 25% Al", "family": "dipole layers between amorphous silica and largely crystalline hafnia", "design": {"dopant": "Nb", "codopant": "Al", "share": 25}, "added_cations_1e14_per_cm2": {"Al": 1.81, "Nb": 5.44}, "method": "Learned potentials made this structure. NEP89 quenched the two films, and PET-MAD relaxed them, and then, with every mass set to 25 u, melted the middle of the stack at 5000 K, held it at 3200 K for 4.5 ps, cooled it to 1400 K in 9 ps and then to 100 K, and relaxed it. r²SCAN at 500 eV (PAW, Γ point, dipole correction) then relaxed it for up to 12 steps, towards 0.12 eV/Å. Atoms tagged 0 stayed where the potentials put them, and those tagged 2 moved as one body. The undoped stacks' and crystalline oxides' values were calculated beforehand in the DFT code, with the same PAW files. A threshold shift is the vacuum step of a blank, which is the same stack with a layer of HfO₂, less this stack's.", "check_against_measurements": "This method missed its check: for six elements, differences between mean shifts were 0.32 V off, where 0.25 was allowed and predicting no change gives 0.44. That supports a large change's direction, and not its size. The other quantities are unchecked. Measured with Al alone, in other stacks: +40 mV for each 10¹⁴/cm² (Suarez-Segovia et al., IEEE Electron Device Letters), and +0.12 V for 0.56 nm of its oxide (Zheng et al., IEEE Transactions on Electron Devices, 2022). No measured shift was compared for Nb.", "limits": "There is no silicon channel, gate metal or fixed charge, and the layer was put at the interface by hand. The potentials have no explicit long-range electrostatics. PET-MAD's energies favour large dipoles more than r²SCAN's do, so it probably exaggerates differences between layers. The slab's free faces can set its gap. The melt's height is fixed by an assumed volume for each oxide, which the added thickness mostly repeats.", "note": "This is one small glass. Its step scatters from glass to glass by 0.6 to 1.2 V, depending on the layer, so only the mean of many is a prediction. A state's shares are as the DFT code divides it among the atoms, and another division would give other shares.", "zero_of_the_shifts": "The blank only adds HfO₂ to HfO₂, which should shift nothing, yet its vacuum step lies 0.26 ± 0.05 V from that of the stack with no layer, for an unknown cause. So the zero of these shifts is unsure by about that much, and those from the blank were mostly more negative than the measured ones. This layer's mean shift is negative from the blank and positive from the stack with no layer, so the calculation doesn't show which way it moves a threshold.", "threshold_shift_of_all_cells_V": {"mean": -0.023, "standard_error": 0.067, "cells": 127, "mean_from_the_stack_with_no_layer": 0.238}, "r2SCAN": {"vacuum_step_hafnia_less_silica_eV": -1.413, "slab_gap_eV": 3.617, "highest_filled_state_shares": {"O": 0.92, "Si": 0.0, "Hf": 0.07, "Nb": 0.0, "Al": 0.0}, "lowest_empty_state_shares": {"O": 0.33, "Si": 0.01, "Hf": 0.05, "Nb": 0.61, "Al": 0.0}, "threshold_shift_V": -0.081, "largest_force_left_eV_per_angstrom": 0.092, "dopants": {"Al": {"effective_coordination_number": 3.96, "oxygen_bond_angstrom": 1.758, "share_of_its_oxygens_on_Si": 0.38, "share_of_its_oxygens_on_Hf": 0.25}, "Nb": {"effective_coordination_number": 4.38, "oxygen_bond_angstrom": 1.899, "share_of_its_oxygens_on_Si": 0.33, "share_of_its_oxygens_on_Hf": 0.42}}, "Si_O_Si_bridges": 41, "oxygens_on_one_Si": 14, "O_O_bonds": 0}, "HSE06_on_that_structure": {"vacuum_step_hafnia_less_silica_eV": -1.498, "slab_gap_eV": 4.69}, "structure_from_the_learned_potentials": {"cell_angstrom": [10.5, 10.5, 30.0], "elements": "O Si Si O O Si Si O O Si O O Si O O O O O Si O O O O O O O O O Si O O Si O O O Si Si O O O Si O O O Si O O Si O O Si Si Si O Si O O O O Si O O Si Si Si O Si Si O O O O Hf Hf O Hf Hf O O O Hf Hf O O O O O O O O O O Hf O O O Hf Hf Hf O O O O O O Hf O Hf O O O O O O O O O Hf Hf Hf O O O Hf O O O Hf O O Hf Hf Hf O O Hf O O Hf O O Hf O Hf O O O O O O Nb Nb O O O O Al O O O O O Nb Nb O Nb Al Nb O O", "tags": "10001011111010010011000010101010111011110000100001011100011010100010011012111211221212221212222112122111222112121122222121111112121121222211112211111111111111111111111111", "positions_angstrom": [[8.638, 0.158, 12.405], [2.773, 7.508, 6.346], [5.548, 6.995, 7.15], [3.584, 1.217, 8.091], [2.778, 2.248, 10.335], [3.217, 6.475, 8.856], [0.768, 6.291, 10.215], [0.617, 2.094, 12.33], [4.075, 10.38, 10.315], [3.985, 7.951, 13.755], [8.349, 2.485, 9.516], [2.497, 7.604, 7.945], [9.142, 3.07, 17.135], [8.548, 8.969, 6.188], [0.393, 4.509, 6.924], [9.508, 8.363, 12.121], [6.854, 7.806, 7.662], [10.115, 5.268, 9.287], [3.929, 1.342, 9.65], [4.016, 8.643, 12.312], [9.142, 8.653, 8.758], [6.147, 5.694, 6.388], [2.276, 0.732, 5.958], [8.913, 0.657, 7.725], [1.399, 4.365, 10.691], [10.33, 0.14, 5.58], [9.985, 1.764, 17.579], [8.212, 4.478, 7.632], [10.007, 9.896, 12.004], [4.796, 1.503, 5.808], [9.232, 3.889, 11.753], [2.027, 4.667, 6.878], [2.472, 6.527, 10.294], [5.95, 10.385, 12.226], [5.291, 2.17, 10.011], [0.05, 9.358, 9.178], [5.512, 3.773, 9.835], [4.145, 10.298, 18.738], [4.637, 8.888, 14.954], [3.418, 0.676, 12.726], [6.69, 4.342, 7.089], [7.545, 0.778, 5.464], [4.416, 7.71, 6.193], [2.776, 3.269, 6.468], [7.284, 0.567, 11.635], [5.593, 3.934, 8.231], [2.401, 5.958, 5.91], [9.656, 5.201, 7.74], [9.346, 6.672, 7.129], [7.244, 2.167, 11.874], [8.824, 0.057, 6.193], [2.881, 3.713, 11.04], [9.636, 6.942, 12.777], [10.399, 10.332, 10.447], [1.202, 10.078, 6.286], [2.55, 5.073, 8.366], [4.798, 6.534, 8.51], [0.571, 7.894, 9.835], [4.216, 4.474, 10.502], [6.364, 1.635, 6.221], [6.845, 4.334, 10.556], [6.475, 1.238, 7.804], [8.007, 3.241, 10.937], [3.366, 1.736, 6.575], [7.773, 1.135, 8.787], [0.888, 9.844, 7.876], [4.359, 10.182, 11.92], [8.456, 7.984, 7.454], [6.737, 3.186, 5.976], [2.693, 3.694, 12.64], [7.404, 0.171, 10.04], [1.851, 8.677, 5.692], [4.373, 3.204, 20.127], [4.552, 2.124, 24.11], [5.364, 1.577, 20.493], [8.226, 3.316, 20.439], [1.156, 8.81, 20.39], [2.801, 0.975, 24.534], [2.554, 2.194, 17.038], [2.385, 9.904, 16.628], [2.799, 10.041, 23.007], [6.304, 10.04, 23.005], [9.757, 4.692, 20.851], [4.552, 3.377, 22.528], [2.542, 7.656, 19.47], [6.304, 8.667, 24.475], [9.802, 8.666, 24.486], [8.063, 8.629, 22.523], [4.15, 4.867, 18.73], [2.799, 6.228, 24.535], [6.308, 9.563, 20.692], [4.552, 0.652, 22.719], [9.799, 4.786, 23.011], [8.051, 5.904, 22.715], [6.303, 0.975, 24.533], [9.763, 9.846, 20.891], [8.152, 8.533, 20.329], [4.551, 7.374, 24.107], [2.697, 6.09, 18.109], [1.043, 8.628, 22.523], [8.054, 3.379, 22.526], [8.167, 9.76, 18.792], [4.924, 6.82, 20.524], [1.774, 1.748, 14.653], [1.051, 0.655, 22.718], [2.798, 4.788, 23.013], [4.55, 5.902, 22.72], [1.167, 3.517, 20.38], [6.36, 4.31, 20.506], [6.303, 3.416, 24.481], [2.846, 9.747, 20.979], [8.054, 0.655, 22.715], [7.811, 1.668, 19.444], [10.13, 6.757, 14.323], [1.05, 3.377, 22.531], [2.797, 8.667, 24.475], [6.301, 6.226, 24.534], [8.054, 2.122, 24.108], [6.301, 4.788, 23.01], [5.982, 5.94, 19.133], [4.552, 8.627, 22.523], [8.771, 3.983, 18.525], [0.942, 4.437, 14.237], [6.133, 0.672, 18.912], [8.087, 6.385, 12.87], [10.07, 2.17, 20.45], [9.475, 6.258, 17.037], [8.053, 7.374, 24.106], [2.122, 4.92, 16.42], [9.797, 3.414, 24.485], [5.978, 3.536, 16.497], [9.605, 0.66, 19.173], [1.048, 7.375, 24.107], [2.841, 4.428, 20.982], [9.798, 6.223, 24.535], [9.802, 10.036, 23.008], [9.801, 0.971, 24.536], [1.049, 5.903, 22.719], [4.455, 8.649, 20.29], [6.321, 5.245, 17.294], [0.751, 10.05, 12.976], [9.656, 5.873, 18.96], [2.801, 3.417, 24.486], [1.05, 2.121, 24.113], [5.003, 6.645, 13.619], [10.122, 7.585, 19.878], [6.106, 10.215, 16.951], [6.934, 7.52, 15.59], [2.539, 7.642, 14.371], [10.103, 3.973, 16.225], [0.56, 3.885, 12.423], [0.32, 5.761, 15.797], [6.716, 4.568, 14.707], [0.174, 6.118, 11.814], [7.745, 2.655, 16.466], [4.315, 3.311, 15.291], [1.758, 0.939, 13.101], [1.034, 10.333, 18.966], [1.296, 7.201, 16.794], [3.853, 7.458, 16.958], [1.058, 5.048, 18.952], [5.36, 2.419, 18.106], [2.493, 3.242, 15.371], [6.742, 6.251, 14.181], [2.562, 2.215, 19.655], [5.631, 8.511, 16.609], [2.518, 8.241, 16.018], [2.582, 0.607, 18.016], [7.838, 6.609, 19.692], [5.826, 7.982, 18.467]]}, "structure_after_r2SCAN": {"cell_angstrom": [10.5, 10.5, 30.0], "elements": "O Si Si O O Si Si O O Si O O Si O O O O O Si O O O O O O O O O Si O O Si O O O Si Si O O O Si O O O Si O O Si O O Si Si Si O Si O O O O Si O O Si Si Si O Si Si O O O O Hf Hf O Hf Hf O O O Hf Hf O O O O O O O O O O Hf O O O Hf Hf Hf O O O O O O Hf O Hf O O O O O O O O O Hf Hf Hf O O O Hf O O O Hf O O Hf Hf Hf O O Hf O O Hf O O Hf O Hf O O O O O O Nb Nb O O O O Al O O O O O Nb Nb O Nb Al Nb O O", "tags": "10001011111010010011000010101010111011110000100001011100011010100010011012111211221212221212222112122111222112121122222121111112121121222211112211111111111111111111111111", "positions_angstrom": [[8.584, 0.071, 12.409], [2.773, 7.508, 6.346], [5.548, 6.995, 7.15], [3.584, 1.217, 8.091], [2.87, 2.044, 10.472], [3.217, 6.475, 8.856], [0.729, 6.357, 10.162], [0.647, 1.918, 12.212], [4.163, 10.246, 10.216], [4.025, 7.663, 13.511], [8.328, 2.476, 9.526], [2.497, 7.604, 7.945], [9.184, 2.833, 16.882], [8.548, 8.969, 6.188], [0.393, 4.509, 6.924], [9.417, 8.266, 11.988], [6.854, 7.806, 7.662], [10.115, 5.268, 9.287], [3.988, 1.236, 9.636], [4.136, 8.369, 12.068], [9.142, 8.653, 8.758], [6.147, 5.694, 6.388], [2.276, 0.732, 5.958], [8.913, 0.657, 7.725], [1.542, 4.147, 10.826], [10.33, 0.14, 5.58], [10.113, 1.594, 17.343], [8.212, 4.478, 7.632], [9.933, 9.796, 11.985], [4.796, 1.503, 5.808], [9.113, 3.82, 11.76], [2.027, 4.667, 6.878], [2.418, 6.465, 10.281], [5.919, 10.276, 12.192], [5.328, 2.108, 9.965], [0.05, 9.358, 9.178], [5.475, 3.721, 9.822], [4.195, 10.056, 18.455], [4.699, 8.613, 14.678], [3.334, 0.314, 12.67], [6.69, 4.342, 7.089], [7.545, 0.778, 5.464], [4.416, 7.71, 6.193], [2.776, 3.269, 6.468], [7.242, 0.48, 11.622], [5.593, 3.934, 8.231], [2.401, 5.958, 5.91], [9.656, 5.201, 7.74], [9.346, 6.672, 7.129], [7.176, 2.079, 11.882], [8.824, 0.057, 6.193], [2.986, 3.478, 11.221], [9.55, 6.835, 12.638], [10.374, 10.307, 10.46], [1.202, 10.078, 6.286], [2.55, 5.073, 8.366], [4.798, 6.534, 8.51], [0.604, 7.93, 9.806], [4.193, 4.352, 10.572], [6.364, 1.635, 6.221], [6.787, 4.289, 10.575], [6.475, 1.238, 7.804], [7.898, 3.168, 10.945], [3.366, 1.736, 6.575], [7.773, 1.135, 8.787], [0.888, 9.844, 7.876], [4.364, 9.954, 11.819], [8.456, 7.984, 7.454], [6.737, 3.186, 5.976], [2.932, 3.385, 12.829], [7.409, 0.145, 10.021], [1.851, 8.677, 5.692], [4.421, 2.927, 19.831], [4.585, 1.84, 23.835], [5.428, 1.322, 20.25], [8.251, 3.023, 20.167], [1.198, 8.589, 20.083], [2.834, 0.691, 24.259], [2.807, 1.909, 16.717], [2.423, 9.654, 16.311], [2.831, 9.757, 22.732], [6.337, 9.756, 22.73], [9.785, 4.412, 20.588], [4.584, 3.093, 22.253], [2.554, 7.396, 19.17], [6.336, 8.383, 24.2], [9.834, 8.382, 24.211], [8.095, 8.345, 22.248], [4.185, 4.628, 18.449], [2.832, 5.944, 24.26], [6.343, 9.302, 20.418], [4.584, 0.368, 22.444], [9.832, 4.502, 22.736], [8.084, 5.621, 22.44], [6.335, 0.691, 24.258], [9.798, 9.612, 20.613], [8.205, 8.294, 20.06], [4.584, 7.09, 23.832], [2.727, 5.82, 17.84], [1.076, 8.344, 22.248], [8.086, 3.095, 22.251], [8.226, 9.494, 18.51], [4.893, 6.541, 20.242], [1.705, 1.632, 14.549], [1.083, 0.372, 22.443], [2.831, 4.504, 22.738], [4.583, 5.618, 22.445], [1.208, 3.238, 20.096], [6.397, 4.065, 20.254], [6.336, 3.132, 24.206], [2.881, 9.48, 20.702], [8.086, 0.371, 22.44], [7.865, 1.405, 19.144], [10.025, 6.637, 14.178], [1.083, 3.093, 22.256], [2.83, 8.384, 24.2], [6.334, 5.943, 24.259], [8.086, 1.838, 23.834], [6.334, 4.504, 22.735], [6.019, 5.687, 18.887], [4.585, 8.343, 22.248], [8.809, 3.734, 18.272], [0.903, 4.368, 13.946], [6.175, 0.405, 18.661], [8.024, 6.246, 12.632], [10.097, 1.9, 20.187], [9.5, 6.066, 16.868], [8.086, 7.09, 23.831], [2.129, 4.625, 16.113], [9.83, 3.13, 24.21], [6.065, 3.258, 16.273], [9.669, 0.408, 18.876], [1.081, 7.091, 23.833], [2.873, 4.142, 20.701], [9.831, 5.939, 24.261], [9.834, 9.752, 22.734], [9.834, 0.687, 24.261], [1.082, 5.619, 22.445], [4.482, 8.38, 20.006], [6.388, 4.963, 17.067], [0.638, 9.882, 13.007], [9.685, 5.618, 18.776], [2.834, 3.133, 24.211], [1.083, 1.837, 23.838], [4.969, 6.304, 13.42], [10.159, 7.328, 19.667], [6.148, 9.969, 16.683], [6.948, 7.223, 15.401], [2.553, 7.41, 14.092], [10.004, 3.801, 15.894], [0.417, 3.696, 12.27], [0.275, 5.564, 15.586], [6.848, 4.304, 14.478], [0.126, 6.041, 11.691], [7.801, 2.325, 16.25], [4.452, 3.112, 15.059], [1.708, 0.718, 13.066], [1.063, 10.074, 18.66], [1.336, 6.939, 16.527], [3.877, 7.197, 16.674], [1.088, 4.794, 18.68], [5.429, 2.191, 17.903], [2.634, 3.148, 14.901], [6.736, 5.989, 13.982], [2.588, 1.956, 19.346], [5.652, 8.273, 16.364], [2.543, 7.994, 15.75], [2.647, 0.4, 17.673], [7.863, 6.372, 19.465], [5.833, 7.722, 18.218]]}, "run_times": ["melt and quench of 2 cells with the learned potential PET-MAD, 64 runs (170 atoms): 2,141 to 6,332 s each on 4 vCPUs (AMD EPYC, Intel Xeon).", "r²SCAN relaxation, 128 runs (170 atoms): 119 to 1,205 s each on 16 vCPUs (AMD EPYC, Intel Xeon).", "HSE06 single point, 4 runs (170 atoms): 407 to 812 s each on 16 vCPUs (AMD EPYC)."]}